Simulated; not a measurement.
{"formula": "Ca2TiWO6", "space_group": "P-1", "property": "relaxed structure and formation energy", "method": {"name": "r²SCAN+U (U = 1.4 eV on Ti and 3 eV on W)", "program": "dft", "known_error": "On oxides and halides with a U in our tests, it missed measured formation enthalpies by 0.03 eV per atom and volumes by 1% on average. Its competing phases and elements may have used any of our builds. Put on one zero, their energies agreed within 0.13 meV per atom in nine of ten, but about one magnetic run in fifty ended in another state."}, "notes": ["A learned potential took the relaxation's first steps, and DFT finished it. No distortion of lower symmetry was looked for, except any that an order of spins or orbitals brings, so the crystal may be unstable against one.", "The values with spin–orbit coupling rest on a further run, with no atom moved and the spins started along c. All the others leave it out.", "The hull is built from a list of measured and predicted phases of these elements, in the same method. Most of those were relaxed by a learned potential and then loosely by DFT, which in a few left the potential's cell as it was.", "The energies of the metals with a U, and of O₂, F₂ and Cl₂, each have a shift that is fitted to measured formation enthalpies.", "A label such as O1 counts that element's sites, in the structure's order.", "The formation energy is relative to fcc Ca, Ti's fitted energy, W's fitted energy and O₂'s fitted energy.", "Its gap is called direct or indirect in the zone of the magnetic cell, which is twice as large as the crystal's primitive cell and folds its bands.", "The formation energy isn't corrected for spin–orbit coupling.", "The gap in r²SCAN+U may be too narrow, but a U on Mo or W can also open a gap in a crystal that is really a metal.", "The magnetic orders were compared without spin–orbit coupling, which is strong on W, and can change which is lowest.", "r²SCAN+U can choose the wrong magnetic order, or give one to a crystal that really has none.", "With a U, an order of the d orbitals can distort a crystal far more than it really does."], "caution": "Some of these results are doubtful; see the notes after them.", "values": {"formation_energy_eV_per_atom": -3.012, "energy_above_hull_meV_per_atom": 70, "band_gap_eV": 0.6, "gap_is_direct": false, "least_direct_gap_eV": 0.85, "density_g_per_cm3": 5.79, "volume_Å3_per_atom": 11.69, "magnetic_order": "antiferromagnetic", "kind_of_order_is_decided_in_this_method": true, "net_moment_μB_per_formula_unit": 0.0, "band_gap_with_spin_orbit_eV": 0.57, "dimensions_of_bonding": 3, "is_polar": false, "nearest_neighbours_Å": {"Ti–O": 1.95, "W–O": 2.0, "Ca–O": 2.34}, "neighbours": {"Ca": "12 O at 2.34 to 3.21 Å [distorted CaO₁₂ cuboctahedron]", "Ti": "6 O (2 at 1.95, 2 at 1.96 and 2 at 1.98 Å) [TiO₆ octahedron]", "W": "6 O (2 at 2.00, 2 at 2.01 and 2 at 2.07 Å) [WO₆ octahedron, angles 86 to 94°]", "O1": "1 Ti at 1.95 Å, 1 W at 2.07 Å (Ti–O–W 159°) and 4 Ca (2 at 2.41, 1 at 3.04 and 1 at 3.06 Å)", "O2": "1 Ti at 1.98 Å, 1 W at 2.01 Å (Ti–O–W 149°) and 3 Ca (1 at 2.34, 1 at 2.73 and 1 at 2.89 Å)", "O3": "1 Ti at 1.96 Å, 1 W at 2.00 Å (Ti–O–W 155°) and 4 Ca (2 at 2.42 to 2.45 and 2 at 3.07 to 3.14 Å)"}, "shortest_distances_of_other_pairs_Å": {"Ca–Ti": 3.29, "Ca–W": 3.32, "Ca–Ca": 3.7, "Ti–W": 3.84}, "lowest_mixture_of_other_formulas": [{"formula": "CaTiO3", "space_group": "Pnma", "share_of_atoms": 0.5, "formation_energy_eV_per_atom": -3.455, "structure_is_from": "the Materials Project"}, {"formula": "CaWO4", "space_group": "I4_1/a", "share_of_atoms": 0.3, "formation_energy_eV_per_atom": -2.815, "structure_is_from": "the Materials Project"}, {"formula": "Ca3WO6", "space_group": "R-3", "share_of_atoms": 0.167, "formation_energy_eV_per_atom": -3.064, "structure_is_from": "the Materials Project"}, {"formula": "W", "share_of_atoms": 0.033}], "energy_above_that_mixture_meV_per_atom": 70}, "structure": {"cell": {"a": 5.436, "b": 5.454, "c": 5.48, "alpha": 118.98, "beta": 119.63, "gamma": 90.34}, "sites": [["Ca", "2i", 0.2447, 0.7659, 0.5108], ["Ti", "1a", 0, 0, 0], ["W", "1e", 0.5, 0.5, 0], ["O", "2i", 0.1947, 0.1934, 0.4855], ["O", "2i", 0.2358, 0.3419, 0.0829], ["O", "2i", 0.3088, 0.8128, 0.0084]], "relaxed_in": "r²SCAN+U (U = 1.4 eV on Ti and 3 eV on W)", "before_relaxation": {"source": "a calculated one from the Alexandria database", "space_group": "C2/m", "cell": {"a": 9.545, "b": 5.545, "c": 5.629, "beta": 125.27}, "sites": [["Ca", "4i", 0.2501, 0, 0.768], ["Ti", "2a", 0, 0, 0], ["W", "2d", 0, 0.5, 0.5], ["O", "4i", 0.2449, 0, 0.3424], ["O", "8j", 0.0555, 0.2473, 0.8151]]}}, "notes_on_the_results": {"notes": ["The crystal's relaxation began in space group C2/m with 10 atoms in the primitive cell, and didn't keep that symmetry.", "Through its 12 O, Ca shares faces with 6 Ca, 4 Ti and 4 W, and corners with 12 Ca. Through its 6 O, Ti shares faces with 8 Ca, and corners with 6 W. Through its 6 O, W shares faces with 8 Ca, and corners with 6 Ti.", "Another structure of this formula, one from the Materials Project in space group P2_1/c, lies 19 meV per atom below the crystal. That structure has a formation energy of −3.031 eV per atom and 11.6 Å³ per atom, and is listed with 20 atoms in its primitive cell. On its own mesh of k-points, that structure's gap is 0.9 eV in r²SCAN+U (a full calculation may find another magnetic order, and a gap that differs by about 1 eV).", "The Ca₃WO₆ in the mixture lies 8 meV per atom below a measured form, which is in space group P2_1/c (COD 1563081).", "The lowest calculated mixture of competing phases rests on the fitted energy of W, with which that metal's compounds are usually off by 0.1 eV for each of its atoms, and seldom by over 0.3. Alloys and other metal-rich compounds of W are left out in r²SCAN+U, and one of them might lower the mixture.", "Occupations of the d shells' natural orbitals, out of 1 for each spin, with U = 1.4 eV on Ti and 3 eV on W: Ti, majority 0.28 × 2, 0.22, 0.21, 0.15 and minority 0.29, 0.27, 0.21, 0.19, 0.15; W, majority 0.94, 0.93, 0.35, 0.32, 0.26 and minority 0.32, 0.31, 0.22, 0.19 × 2.", "The electrons with a U may settle in several states, and this is the lowest that a search found in this cell. The orbitals with a U have less symmetry than the starting structure, and the atoms were free to follow."]}, "run_times": {"relaxation_and_ground_state": ["The learned potential PET-MAD, first guess at the structure, which DFT may not use (10 atoms): 13 s on 4 vCPUs (Intel Xeon).", "r²SCAN+U single point, 15 runs: from 15 s (10 atoms, 162 k-points, light settings) to 34 s (10 atoms, 72 k-points, spin-polarised) on 4 vCPUs (Intel Xeon), summing to 6.2 min.", "r²SCAN+U single point, 11 runs (spin-polarised): from 10 s (20 atoms, 90 k-points, light settings) to 59 s (20 atoms, 450 k-points) on 16 vCPUs (Intel Xeon), summing to 4.7 min.", "r²SCAN+U search for the lowest filling of the orbitals, 3 runs (spin-polarised, light settings): from 45 s (20 atoms, 12 k-points) to 3.2 min (10 atoms, 3×3×3 k-mesh) on 4 vCPUs (Intel Xeon), summing to 6.2 min.", "r²SCAN+U relaxation, 4 runs: from 32 s (10 atoms, 7×7×7 k-mesh, spin-polarised, 7 steps) to 2.1 min (20 atoms, 90 k-points, spin-polarised, 20 steps) on 16 vCPUs (Intel Xeon), summing to 4.1 min.", "r²SCAN+U single point with band energies, 4 runs (20 atoms, spin-polarised): from 19 s (60 k-points, bands at 13 k-points) to 1.9 min (450 k-points, bands at 275 k-points) on 16 vCPUs (Intel Xeon), summing to 5.2 min.", "r²SCAN+U+SOC single point with band energies (20 atoms, 60 k-points, bands at 13 k-points): 2.0 min on 16 vCPUs (Intel Xeon).", "Together these used 5.1 vCPU-hours."]}}